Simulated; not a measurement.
{"formula": "CrMnNiGa", "space_group": "F-43m", "property": "magnetic ground state among collinear orders", "method": {"name": "r²SCAN", "program": "dft", "known_error": "On metals of V to Ni other than oxides and halides in our tests, it told rightly whether a magnet has a net moment or is an antiferromagnet in 82 of 96, made strong magnets' net moments 14% too large on average, and gave moments to 13 of 22 that have no magnetic order. Its competing phases and elements may have used any of our builds. Put on one zero, their energies agreed within 0.13 meV per atom in nine of ten, but about one magnetic run in fifty ended in another state."}, "notes": ["The moments are spins alone, and a site's is that within a sphere whose radius is about 0.4 of its atom's shortest bond.", "Moments that are too large can reverse the polarisation's sign, as they do in iron.", "r²SCAN puts the magnetic metals Cr, Fe and Co too low in energy beside many of their compounds, so one that has been made can seem unstable, most of all where that element is among its competing phases.", "In our tests r²SCAN made most magnetic metals' net moments too large, a few by over half. A weak moment can be several times too large, and even a large one may not be real."], "caution": "Some of these results are doubtful; see the notes after them.", "structure": {"cell": {"a": 5.895}, "sites": [["Cr", "4a", 0, 0, 0], ["Mn", "4c", 0.25, 0.25, 0.25], ["Ni", "4b", 0.5, 0.5, 0.5], ["Ga", "4d", 0.75, 0.75, 0.75]], "relaxed_in": "r²SCAN", "starting_structure": "a calculated one from the Alexandria database"}, "values": {"magnetic_order": "ferrimagnetic", "kind_of_order_is_decided_in_this_method": true, "net_moment_μB_per_formula_unit": 1.54, "magnetisation_T": 0.35, "site_moments_μB": {"Cr": -2.66, "Mn": 3.64, "Ni": 0.61, "Ga": 0.03}, "spin_polarisation_at_fermi_level_percent": -29, "list_of_orders": [{"order": "the ground state's order (spins opposed in all of the Cr–Mn pairs at 2.55 Å)", "energy_meV_per_magnetic_atom": -207}, {"order": "spins opposed in 3/4 of the Cr–Mn pairs at 2.55 Å", "energy_meV_per_magnetic_atom": -119}, {"order": "parallel spins (3.3 μB on Cr)", "energy_meV_per_magnetic_atom": 0}, {"order": "spins opposed in half of the Cr–Mn pairs at 2.55 Å", "energy_meV_per_magnetic_atom": 7.2}]}, "ground_state": {"method": "r²SCAN", "program": "dft", "energy_above_hull_meV_per_atom": 54}, "notes_on_the_results": {"notes": ["By their coarse meshes of k-points, the list's energies can be several meV off.", "The polarisation is averaged over about 0.1 eV, and is negative since it favours the minority spin.", "Spins are opposed in all of the Cr–Mn pairs at 2.55 Å and in none of the Mn–Ni pairs at 2.55 Å.", "This is the lowest state found from 14 collinear starts. The list's distances and energies, per Cr or Mn or Ni atom, are from rougher runs with fewer k-points, on one structure close to the final one. With the two compared states relaxed and with the full k-points, this state lies 184 meV per Cr or Mn or Ni atom below parallel spins. The list leaves out further states, from +70 up."]}}